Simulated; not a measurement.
{"material": "amorphous Ta₀.₉Hf₀.₁O₂.₄₅ on Si₃Ge", "family": "amorphous insulators on silicon, germanium and other cubic channels", "design": {"channel": "Si3Ge", "host": "Ta", "guest": "Hf", "share": 0.1, "nitrogen": 0}, "what": "one periodic stack of amorphous Ta₀.₉Hf₀.₁O₂.₄₅ and Si₃Ge(001), with two interfaces", "formula": "Hf3Ta28Ge24O92Si64", "method": "A stack is periodic, with two abrupt interfaces on Si₃Ge(001), and has no native oxide, interlayer, hydrogen or fixed charge. The insulator has just enough extra anions to take the electrons of the faces' cut bonds. The channel is an unstrained, ordered cell of eight atoms, and not a random alloy. The insulator was melted and quenched between the faces by the learned potential PET-MAD, with every mass set to 25 u, under restraints that keep the channel whole, its back bonds free of anions, the anions apart and the film unpolarised. Then r²SCAN relaxed it for up to about eight steps at one k-point, with the channel's inner planes held, and lined up the two sides by the potentials at their atoms. The insulator's edges are medians over 6 cells of the glass alone, which PET-MAD quenched and r²SCAN relaxed. They are from PBE0 with 1/ε∞ of exact exchange, in one snapshot of PET-MAD's zero-point and 300 K vibrations. The channel's edges are HSE06's at r²SCAN's lattice, with the valence edge raised as spin–orbit coupling raises r²SCAN's. The code is our DFT code, but for the channel's lattice and spin–orbit shift and the glass's ε∞, which are VASP's.", "check_against_measurements": {"summary": "This method failed its check, against internal photoemission from one group on 12 channels and photoemission from seven groups on silicon. Between channels, a change in the insulator's conduction edge over the channel's valence edge was 0.68 eV off (root mean square), where 0.5 was allowed and predicting no change gives 0.70. A change of insulator was 0.69 eV off for electrons, against 0.64, and 0.87 for holes, against 0.92. Without silica, both were about twice as far off as predicting no change. Against internal photoemission, the conduction edges of insulators other than silica lay 0.5 eV too low on silicon, on average, and 0.5 eV too high on germanium. Barriers for holes were 0.7 eV too high on average, and Al₂O₃'s and HfO₂'s on silicon 0.9 to 2.3 eV too high. Nine of the alloy channels weren't compared, SiGe among them. The channel's gap, which the barrier for electrons subtracts, is unchecked, as are the density, the permittivity and the bonds.", "properties": {}}, "caveats": ["The potential feels no long-range field, and it sets where the ions near the interface end up, and so the interface's dipole. Melting eight pairs again in r²SCAN moved their mean barriers by up to 0.7 eV, and the standard errors leave that out.", "A stack has a gap if r²SCAN gives it over 0.3 eV at its one k-point. The others are averaged in, and the mean is unsound if they are the majority.", "By our own rule, a cell is partly crystallised if its cations' strongest Bragg peak is over half a perfect crystal's. Glassy ones have 0.15 to 0.4 of it, and some lie between.", "The hybrid's gaps of these glasses can miss those of real films by about 2 eV either way. Silica's is 9.9 eV against a measured 8.9 (Afanas'ev and Stesmans, 2000)."], "against_photoemission": "This very pair wasn't compared. In the check's Ta₂O₅ on Si, the barrier for holes is 0.53 eV above one group's measured value. This design may miss by another amount.", "this_stack": {"electron_barrier_ev": 1.153, "hole_barrier_ev": 3.562, "r2scan_gap_at_one_k_point_ev": 1.031}, "mean_of_all_stacks": {"electron_barrier_ev": 0.896, "hole_barrier_ev": 3.814, "percent_with_a_gap": 100.0}, "partly_crystallised": false, "strongest_bragg_peak_of_the_cations": 0.248, "mean_atom_of_the_channel_faces": {"bonds_to_insulator_anions": 2.125, "bonds_to_insulator_cations": 0.0, "bonds_along_the_face": 0.0, "share_with_under_four_bonds": 0.0}, "largest_force_left_ev_angstrom": 0.124, "quench_ps": 13.8, "structure_from_learned_potential": {"lattice_angstrom": [[10.99, 0.0, 0.0], [0.0, 10.99, 0.0], [0.0, 0.0, 31.643]], "sites_fractional": [["Si", 0.9702, 0.9766, 0.4318], ["Si", 0.2801, 0.271, 0.4406], ["Si", 0.9721, 0.477, 0.4325], ["Si", 0.2853, 0.7709, 0.4313], ["Si", 0.4785, 0.9826, 0.4305], ["Si", 0.7712, 0.271, 0.4342], ["Si", 0.4859, 0.4815, 0.4366], ["Si", 0.764, 0.7707, 0.4284], ["Ge", 0.1275, 0.3689, 0.3958], ["Si", 0.3735, 0.1311, 0.3921], ["Ge", 0.1262, 0.8719, 0.3929], ["Si", 0.3844, 0.6226, 0.3911], ["Ge", 0.6224, 0.3713, 0.3923], ["Si", 0.8766, 0.1293, 0.3913], ["Ge", 0.6203, 0.8761, 0.388], ["Si", 0.8735, 0.6232, 0.3899], ["Si", 0.0039, 0.2496, 0.3483], ["Ge", 0.2487, 0.0036, 0.3481], ["Si", 0.0007, 0.7477, 0.3477], ["Ge", 0.249, 0.5001, 0.349], ["Si", 0.4995, 0.2481, 0.3476], ["Ge", 0.7511, 0.0048, 0.3467], ["Si", 0.4998, 0.7469, 0.346], ["Ge", 0.7467, 0.4991, 0.3471], ["Si", 0.1236, 0.1264, 0.3039], ["Si", 0.3764, 0.3736, 0.3039], ["Si", 0.1236, 0.6264, 0.3039], ["Si", 0.3764, 0.8736, 0.3039], ["Si", 0.6236, 0.1264, 0.3039], ["Si", 0.8764, 0.3736, 0.3039], ["Si", 0.6236, 0.6264, 0.3039], ["Si", 0.8764, 0.8736, 0.3039], ["Si", 0.9986, 0.0014, 0.2614], ["Si", 0.2514, 0.2486, 0.2614], ["Si", 0.9986, 0.5014, 0.2614], ["Si", 0.2514, 0.7486, 0.2614], ["Si", 0.4986, 0.0014, 0.2614], ["Si", 0.7514, 0.2486, 0.2614], ["Si", 0.4986, 0.5014, 0.2614], ["Si", 0.7514, 0.7486, 0.2614], ["Ge", 0.1236, 0.3736, 0.218], ["Si", 0.3764, 0.1264, 0.218], ["Ge", 0.1236, 0.8736, 0.218], ["Si", 0.3764, 0.6264, 0.218], ["Ge", 0.6236, 0.3736, 0.218], ["Si", 0.8764, 0.1264, 0.218], ["Ge", 0.6236, 0.8736, 0.218], ["Si", 0.8764, 0.6264, 0.218], ["Si", 0.9986, 0.2486, 0.1737], ["Ge", 0.2514, 0.0014, 0.1737], ["Si", 0.9986, 0.7486, 0.1737], ["Ge", 0.2514, 0.5014, 0.1737], ["Si", 0.4986, 0.2486, 0.1737], ["Ge", 0.7514, 0.0014, 0.1737], ["Si", 0.4986, 0.7486, 0.1737], ["Ge", 0.7514, 0.5014, 0.1737], ["Si", 0.1236, 0.1264, 0.1302], ["Si", 0.3764, 0.3736, 0.1302], ["Si", 0.1236, 0.6264, 0.1302], ["Si", 0.3764, 0.8736, 0.1302], ["Si", 0.6236, 0.1264, 0.1302], ["Si", 0.8764, 0.3736, 0.1302], ["Si", 0.6236, 0.6264, 0.1302], ["Si", 0.8764, 0.8736, 0.1302], ["Si", 0.9985, 0.0002, 0.087], ["Si", 0.2544, 0.2493, 0.0874], ["Si", 0.0007, 0.4967, 0.0865], ["Si", 0.254, 0.7466, 0.0886], ["Si", 0.4976, 0.9995, 0.0879], ["Si", 0.7512, 0.2552, 0.0863], ["Si", 0.5037, 0.4963, 0.0879], ["Si", 0.755, 0.7457, 0.0854], ["Ge", 0.1284, 0.3702, 0.0425], ["Si", 0.3891, 0.1342, 0.0446], ["Ge", 0.1248, 0.8676, 0.0449], ["Si", 0.3947, 0.6369, 0.0488], ["Ge", 0.6146, 0.3664, 0.0396], ["Si", 0.8826, 0.1344, 0.044], ["Ge", 0.6128, 0.864, 0.0441], ["Si", 0.8838, 0.6207, 0.0409], ["Si", 0.0398, 0.212, 0.999], ["Ge", 0.2534, 0.0063, 0.0044], ["Si", 0.0317, 0.7238, 0.9994], ["Ge", 0.2537, 0.5265, 0.0059], ["Si", 0.5084, 0.2263, 0.9866], ["Ge", 0.724, 0.0258, 0.0078], ["Si", 0.5712, 0.7661, 0.9776], ["Ge", 0.7349, 0.5154, 0.9954], ["O", 0.6132, 0.2222, 0.663], ["O", 0.1541, 0.6447, 0.9839], ["O", 0.7809, 0.5419, 0.5269], ["O", 0.0527, 0.7874, 0.5353], ["O", 0.0595, 0.7897, 0.8676], ["O", 0.0032, 0.0536, 0.7341], ["Ta", 0.849, 0.4885, 0.6816], ["Ta", 0.655, 0.6334, 0.5196], ["O", 0.1476, 0.5167, 0.8777], ["O", 0.7072, 0.4318, 0.7241], ["O", 0.7776, 0.4685, 0.9424], ["O", 0.7161, 0.2137, 0.4775], ["O", 0.2108, 0.9974, 0.6991], ["O", 0.7961, 0.8307, 0.641], ["Ta", 0.3231, 0.0936, 0.9048], ["O", 0.9365, 0.8903, 0.8096], ["Ta", 0.6262, 0.1975, 0.8547], ["O", 0.9004, 0.3324, 0.6714], ["O", 0.7376, 0.6819, 0.7219], ["O", 0.0048, 0.2664, 0.9527], ["O", 0.8701, 0.8701, 0.4394], ["O", 0.6862, 0.7745, 0.5587], ["O", 0.7736, 0.2124, 0.8265], ["Ta", 0.7344, 0.5581, 0.7658], ["O", 0.529, 0.3446, 0.9522], ["O", 0.277, 0.5396, 0.7884], ["O", 0.7078, 0.8404, 0.8629], ["Ta", 0.7537, 0.9442, 0.9077], ["Hf", 0.7861, 0.855, 0.7052], ["O", 0.4366, 0.114, 0.5422], ["O", 0.24, 0.2078, 0.4855], ["O", 0.9049, 0.9686, 0.5746], ["O", 0.466, 0.3996, 0.6244], ["Ta", 0.029, 0.9551, 0.5362], ["O", 0.3947, 0.07, 0.6517], ["O", 0.9236, 0.357, 0.8762], ["Ta", 0.6063, 0.1396, 0.5168], ["O", 0.2424, 0.7384, 0.9104], ["O", 0.8725, 0.3744, 0.4464], ["Ta", 0.0807, 0.6627, 0.9105], ["O", 0.9187, 0.6154, 0.8754], ["O", 0.3786, 0.8795, 0.4456], ["O", 0.1804, 0.7593, 0.7239], ["O", 0.6497, 0.3626, 0.8724], ["O", 0.0216, 0.509, 0.9415], ["O", 0.9058, 0.2633, 0.751], ["O", 0.3874, 0.4526, 0.8688], ["O", 0.4129, 0.9678, 0.8811], ["Ta", 0.3862, 0.361, 0.9183], ["O", 0.5116, 0.102, 0.7293], ["O", 0.7535, 0.962, 0.7596], ["O", 0.612, 0.9826, 0.6194], ["O", 0.0286, 0.5386, 0.4756], ["O", 0.4292, 0.7315, 0.9663], ["O", 0.8113, 0.4531, 0.8124], ["Hf", 0.5809, 0.3943, 0.6753], ["O", 0.0409, 0.6593, 0.7857], ["O", 0.3144, 0.9639, 0.9511], ["O", 0.2205, 0.2878, 0.8978], ["O", 0.6536, 0.6469, 0.9768], ["O", 0.5523, 0.539, 0.4772], ["O", 0.4627, 0.7305, 0.8692], ["Ta", 0.061, 0.3743, 0.9103], ["O", 0.5959, 0.295, 0.5478], ["O", 0.1935, 0.5567, 0.5497], ["O", 0.2971, 0.4601, 0.9558], ["Ta", 0.1109, 0.917, 0.7391], ["O", 0.1358, 0.1067, 0.9854], ["O", 0.5408, 0.84, 0.7929], ["O", 0.341, 0.3492, 0.5446], ["O", 0.3743, 0.1947, 0.9549], ["O", 0.6747, 0.0908, 0.8975], ["O", 0.4425, 0.2094, 0.8786], ["O", 0.5661, 0.0986, 0.8106], ["O", 0.805, 0.0586, 0.6819], ["O", 0.2407, 0.7065, 0.4758], ["O", 0.4532, 0.4471, 0.7139], ["O", 0.0564, 0.1454, 0.6585], ["Ta", 0.7384, 0.9027, 0.5924], ["O", 0.601, 0.9119, 0.7024], ["Ta", 0.7749, 0.4805, 0.884], ["O", 0.9881, 0.7579, 0.9512], ["O", 0.702, 0.7334, 0.4722], ["Ta", 0.6019, 0.7229, 0.8337], ["Ta", 0.5531, 0.0638, 0.6712], ["O", 0.2621, 0.2647, 0.6981], ["Ta", 0.2317, 0.1383, 0.6632], ["O", 0.5841, 0.5886, 0.793], ["Hf", 0.2993, 0.4081, 0.7384], ["Ta", 0.0422, 0.9958, 0.8434], ["Ta", 0.4845, 0.4109, 0.568], ["Ta", 0.9421, 0.7266, 0.8254], ["O", 0.7006, 0.0348, 0.5445], ["O", 0.9713, 0.6055, 0.6684], ["O", 0.798, 0.9455, 0.9653], ["Ta", 0.5908, 0.9842, 0.7652], ["O", 0.1605, 0.5054, 0.7145], ["O", 0.9076, 0.9822, 0.8863], ["O", 0.2435, 0.1931, 0.6034], ["O", 0.9647, 0.8183, 0.7206], ["O", 0.9988, 0.0134, 0.4819], ["O", 0.7103, 0.4981, 0.6468], ["O", 0.1703, 0.0372, 0.547], ["Ta", 0.0576, 0.6355, 0.7225], ["Ta", 0.9221, 0.3039, 0.8073], ["O", 0.6693, 0.6054, 0.8747], ["O", 0.3063, 0.3106, 0.7933], ["Ta", 0.2465, 0.4317, 0.8295], ["O", 0.155, 0.9506, 0.7954], ["O", 0.5406, 0.0445, 0.4716], ["Ta", 0.1212, 0.6402, 0.5111], ["O", 0.7805, 0.6982, 0.8047], ["O", 0.9096, 0.5302, 0.7395], ["O", 0.3815, 0.3791, 0.4501], ["O", 0.5274, 0.5706, 0.5585], ["O", 0.5883, 0.8562, 0.9359], ["Ta", 0.3916, 0.8157, 0.9148], ["O", 0.6142, 0.1236, 0.9804], ["Ta", 0.2864, 0.1819, 0.5458], ["O", 0.078, 0.3801, 0.8122], ["O", 0.0026, 0.1485, 0.8254], ["O", 0.1745, 0.0463, 0.8807], ["Ta", 0.925, 0.1646, 0.6978]]}, "structure_after_r2scan": {"lattice_angstrom": [[10.99, 0.0, 0.0], [0.0, 10.99, 0.0], [0.0, 0.0, 31.643]], "sites_fractional": [["Si", 0.9629, 0.9797, 0.431], ["Si", 0.2761, 0.2708, 0.44], ["Si", 0.9696, 0.4782, 0.4345], ["Si", 0.2842, 0.7723, 0.4317], ["Si", 0.4748, 0.985, 0.4317], ["Si", 0.7675, 0.2744, 0.4347], ["Si", 0.4785, 0.4826, 0.4358], ["Si", 0.7638, 0.7699, 0.4299], ["Ge", 0.1238, 0.3709, 0.3965], ["Si", 0.3722, 0.1318, 0.3923], ["Ge", 0.1226, 0.8737, 0.3944], ["Si", 0.3805, 0.6249, 0.3906], ["Ge", 0.6193, 0.3739, 0.3927], ["Si", 0.8711, 0.1319, 0.391], ["Ge", 0.6189, 0.8766, 0.39], ["Si", 0.8734, 0.6243, 0.3911], ["Si", 0.0024, 0.2496, 0.3481], ["Ge", 0.2483, 0.0028, 0.3482], ["Si", 0.0003, 0.7475, 0.348], ["Ge", 0.2477, 0.4998, 0.3486], ["Si", 0.4993, 0.248, 0.3473], ["Ge", 0.749, 0.0035, 0.3466], ["Si", 0.4999, 0.7475, 0.3461], ["Ge", 0.7474, 0.4999, 0.3472], ["Si", 0.1236, 0.1264, 0.3039], ["Si", 0.3764, 0.3736, 0.3039], ["Si", 0.1236, 0.6264, 0.3039], ["Si", 0.3764, 0.8736, 0.3039], ["Si", 0.6236, 0.1264, 0.3039], ["Si", 0.8764, 0.3736, 0.3039], ["Si", 0.6236, 0.6264, 0.3039], ["Si", 0.8764, 0.8736, 0.3039], ["Si", 0.9986, 0.0014, 0.2614], ["Si", 0.2514, 0.2486, 0.2614], ["Si", 0.9986, 0.5014, 0.2614], ["Si", 0.2514, 0.7486, 0.2614], ["Si", 0.4986, 0.0014, 0.2614], ["Si", 0.7514, 0.2486, 0.2614], ["Si", 0.4986, 0.5014, 0.2614], ["Si", 0.7514, 0.7486, 0.2614], ["Ge", 0.1236, 0.3736, 0.218], ["Si", 0.3764, 0.1264, 0.218], ["Ge", 0.1236, 0.8736, 0.218], ["Si", 0.3764, 0.6264, 0.218], ["Ge", 0.6236, 0.3736, 0.218], ["Si", 0.8764, 0.1264, 0.218], ["Ge", 0.6236, 0.8736, 0.218], ["Si", 0.8764, 0.6264, 0.218], ["Si", 0.9986, 0.2486, 0.1737], ["Ge", 0.2514, 0.0014, 0.1737], ["Si", 0.9986, 0.7486, 0.1737], ["Ge", 0.2514, 0.5014, 0.1737], ["Si", 0.4986, 0.2486, 0.1737], ["Ge", 0.7514, 0.0014, 0.1737], ["Si", 0.4986, 0.7486, 0.1737], ["Ge", 0.7514, 0.5014, 0.1737], ["Si", 0.1236, 0.1264, 0.1302], ["Si", 0.3764, 0.3736, 0.1302], ["Si", 0.1236, 0.6264, 0.1302], ["Si", 0.3764, 0.8736, 0.1302], ["Si", 0.6236, 0.1264, 0.1302], ["Si", 0.8764, 0.3736, 0.1302], ["Si", 0.6236, 0.6264, 0.1302], ["Si", 0.8764, 0.8736, 0.1302], ["Si", 0.9968, 0.0026, 0.0872], ["Si", 0.2536, 0.2489, 0.0881], ["Si", 0.0, 0.4969, 0.0868], ["Si", 0.2547, 0.7449, 0.0887], ["Si", 0.4973, 0.0, 0.0878], ["Si", 0.7493, 0.2581, 0.0863], ["Si", 0.4991, 0.5, 0.0886], ["Si", 0.7527, 0.7476, 0.0855], ["Ge", 0.1315, 0.3733, 0.0432], ["Si", 0.3864, 0.1342, 0.0447], ["Ge", 0.1225, 0.8689, 0.0457], ["Si", 0.4045, 0.647, 0.0478], ["Ge", 0.6117, 0.3725, 0.04], ["Si", 0.8825, 0.1397, 0.0442], ["Ge", 0.6156, 0.87, 0.0433], ["Si", 0.8815, 0.6223, 0.0414], ["Si", 0.0377, 0.2205, 0.0007], ["Ge", 0.2455, 0.011, 0.0065], ["Si", 0.033, 0.7215, 0.0017], ["Ge", 0.2603, 0.5289, 0.0099], ["Si", 0.5072, 0.2311, 0.9899], ["Ge", 0.7264, 0.0324, 0.0079], ["Si", 0.5666, 0.7732, 0.9787], ["Ge", 0.7292, 0.5234, 0.9967], ["O", 0.5881, 0.2417, 0.6599], ["O", 0.1533, 0.6403, 0.9901], ["O", 0.7388, 0.5443, 0.5389], ["O", 0.0425, 0.7964, 0.5273], ["O", 0.0477, 0.795, 0.8651], ["O", 0.9691, 0.0544, 0.7336], ["Ta", 0.8313, 0.4986, 0.6794], ["Ta", 0.6298, 0.6437, 0.5207], ["O", 0.139, 0.5202, 0.8778], ["O", 0.6872, 0.4402, 0.7215], ["O", 0.7664, 0.4739, 0.9426], ["O", 0.7074, 0.2203, 0.4781], ["O", 0.1824, 0.0051, 0.7027], ["O", 0.7789, 0.8458, 0.6401], ["Ta", 0.3091, 0.1, 0.9071], ["O", 0.9439, 0.8905, 0.8022], ["Ta", 0.6096, 0.1994, 0.8545], ["O", 0.8796, 0.3406, 0.6709], ["O", 0.7154, 0.6852, 0.7202], ["O", 0.9997, 0.2767, 0.9544], ["O", 0.8664, 0.8721, 0.4428], ["O", 0.657, 0.7917, 0.5586], ["O", 0.7562, 0.2203, 0.8252], ["Ta", 0.7166, 0.5593, 0.765], ["O", 0.5233, 0.3436, 0.9531], ["O", 0.2644, 0.546, 0.7889], ["O", 0.6861, 0.8483, 0.8604], ["Ta", 0.7371, 0.9479, 0.9072], ["Hf", 0.7645, 0.8542, 0.7041], ["O", 0.4189, 0.125, 0.5433], ["O", 0.2331, 0.2067, 0.4847], ["O", 0.8837, 0.9683, 0.5706], ["O", 0.4497, 0.4234, 0.6192], ["Ta", 0.0113, 0.9613, 0.5331], ["O", 0.3804, 0.0792, 0.6608], ["O", 0.9069, 0.362, 0.8772], ["Ta", 0.5889, 0.157, 0.5165], ["O", 0.2278, 0.7428, 0.9114], ["O", 0.868, 0.3772, 0.4488], ["Ta", 0.0668, 0.6674, 0.9078], ["O", 0.9058, 0.6229, 0.8744], ["O", 0.3767, 0.8806, 0.4474], ["O", 0.1581, 0.7699, 0.7287], ["O", 0.6359, 0.3657, 0.8739], ["O", 0.0135, 0.5157, 0.9406], ["O", 0.8975, 0.2722, 0.7514], ["O", 0.3765, 0.4514, 0.8684], ["O", 0.3978, 0.973, 0.883], ["Ta", 0.3798, 0.3647, 0.9201], ["O", 0.5245, 0.1204, 0.7318], ["O", 0.7409, 0.955, 0.7609], ["O", 0.5909, 0.991, 0.6212], ["O", 0.0256, 0.5366, 0.4785], ["O", 0.4241, 0.7417, 0.9658], ["O", 0.7973, 0.4574, 0.8112], ["Hf", 0.5599, 0.4135, 0.6705], ["O", 0.0237, 0.6501, 0.7862], ["O", 0.3028, 0.968, 0.9526], ["O", 0.2116, 0.2914, 0.9007], ["O", 0.6492, 0.6534, 0.9764], ["O", 0.5411, 0.5416, 0.4769], ["O", 0.4496, 0.7348, 0.87], ["Ta", 0.0501, 0.3792, 0.9099], ["O", 0.5598, 0.3191, 0.5412], ["O", 0.1853, 0.5787, 0.5545], ["O", 0.2995, 0.4676, 0.9575], ["Ta", 0.0836, 0.9257, 0.7433], ["O", 0.1312, 0.1134, 0.9864], ["O", 0.5215, 0.8381, 0.7913], ["O", 0.3006, 0.3569, 0.5468], ["O", 0.3664, 0.1993, 0.956], ["O", 0.6657, 0.0988, 0.8977], ["O", 0.4316, 0.2108, 0.8792], ["O", 0.5537, 0.0905, 0.8133], ["O", 0.7687, 0.0797, 0.6825], ["O", 0.2469, 0.7018, 0.4761], ["O", 0.4349, 0.4575, 0.7115], ["O", 0.0343, 0.1505, 0.6607], ["Ta", 0.7167, 0.917, 0.5912], ["O", 0.5821, 0.9178, 0.7037], ["Ta", 0.7597, 0.4825, 0.8844], ["O", 0.9917, 0.757, 0.9529], ["O", 0.7063, 0.7268, 0.4742], ["Ta", 0.5851, 0.7274, 0.8333], ["Ta", 0.5452, 0.0794, 0.6729], ["O", 0.2387, 0.2733, 0.6989], ["Ta", 0.2125, 0.1428, 0.6651], ["O", 0.5695, 0.588, 0.7934], ["Hf", 0.2833, 0.4178, 0.7372], ["Ta", 0.0327, 0.9997, 0.844], ["Ta", 0.4474, 0.4328, 0.5622], ["Ta", 0.9275, 0.7301, 0.8231], ["O", 0.6798, 0.0639, 0.5504], ["O", 0.9578, 0.6113, 0.6668], ["O", 0.7967, 0.9592, 0.9626], ["Ta", 0.5795, 0.9836, 0.7651], ["O", 0.1456, 0.5171, 0.7146], ["O", 0.8919, 0.9724, 0.8818], ["O", 0.2307, 0.1889, 0.606], ["O", 0.9416, 0.8165, 0.7202], ["O", 0.9891, 0.0304, 0.4799], ["O", 0.6942, 0.5152, 0.6447], ["O", 0.1481, 0.044, 0.5485], ["Ta", 0.0386, 0.6451, 0.7217], ["Ta", 0.9081, 0.3076, 0.8084], ["O", 0.6581, 0.6107, 0.874], ["O", 0.2938, 0.3163, 0.7912], ["Ta", 0.2387, 0.4349, 0.8293], ["O", 0.1488, 0.9725, 0.7964], ["O", 0.5309, 0.048, 0.4742], ["Ta", 0.1205, 0.6465, 0.5107], ["O", 0.7656, 0.7032, 0.8027], ["O", 0.8903, 0.5392, 0.7375], ["O", 0.3771, 0.3787, 0.4517], ["O", 0.4807, 0.5959, 0.5528], ["O", 0.5876, 0.8625, 0.9365], ["Ta", 0.3765, 0.821, 0.9155], ["O", 0.6124, 0.128, 0.9817], ["Ta", 0.2663, 0.1852, 0.5463], ["O", 0.0666, 0.3778, 0.8159], ["O", 0.9828, 0.1514, 0.8278], ["O", 0.1579, 0.0505, 0.883], ["Ta", 0.9007, 0.1736, 0.6978]]}, "definitions": "The barrier for holes is the channel's valence edge less the insulator's, and that for electrons is the insulator's conduction edge less the channel's. By our own rule, the glass's valence edge passes over one filled level for every 20 anions, which in oxides usually puts it 0.2 to 0.7 eV under the highest, and with nitrogen can put it further. Its conduction edge passes over up to as many empty levels that are spread over fewer than ten atoms.", "run_times": ["r²SCAN and HSE06 on the channel's crystal in our DFT code (8 atoms): 120 s on 16 vCPUs (Intel Xeon).", "melt, quench and vibrations of the glass with PET-MAD, 6 runs (100 atoms): 1,590 to 1,985 s each on 4 vCPUs (AMD EPYC).", "r²SCAN relaxation of the glass in our DFT code, 6 runs (100 atoms): 165 to 435 s each on 16 vCPUs (AMD EPYC, Intel Xeon).", "levels of the glass in our DFT code, once with HSE06 and twice with dielectric-dependent PBE0, 6 runs (100 atoms): 236 to 501 s each on 16 vCPUs (AMD EPYC).", "melt and quench of the insulator on the channel with PET-MAD, 10 runs (211 atoms): 512 to 1,858 s each on 16 vCPUs (AMD EPYC, Intel Xeon).", "r²SCAN relaxation of the stack in our DFT code, 10 runs (211 atoms): 133 to 450 s each on 16 vCPUs (AMD EPYC, Intel Xeon)."]}